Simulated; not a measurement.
{"film": "amorphous InGaZnO₄", "defect": "one added H", "method": "Plane-wave PAW DFT in VASP 6.6.1, with the potentials In_d, Ga_d_GW, Zn, O and H, at 450 eV, in a periodic amorphous cell of about 72 metal atoms, made self-consistent at the one k-point (¼, ¼, ¼). Each run begins with a rough one in PBEsol, which in a charged cell gives a BRMIX warning, as it starts from neutral atoms. Every run is a single point at a structure that r²SCAN relaxed in our DFT code, in a cell that a learned potential had quenched. A defect's structure is a minimum from a search about one site. It needn't be the lowest there, nor its charge the stable one. The cell has one defect for about 100 O, and a uniform background cancels any charge. Its O are matched to the perfect film's by the least movement, which also names any vacant site, and a distance from the defect is from the nearest of that site and its H. r²SCAN and LAK are meta-GGAs, and HSE06 is a screened hybrid. A shift is a core electron's binding energy, as XPS sees it, less its element's mean in the perfect cell. An initial-state shift has no hole, and is that of the depth of r²SCAN's 1s level, for the metals too. A shift with the hole comes from the cost in total energy of taking an electron from one atom's O 1s, In 3d, Ga 2p or Zn 2p shell and out of the cell, while the valence electrons relax, without spin, and the atoms and the other core electrons are held. That cost less the 1s level's depth is set against its mean over eight O, or two atoms of that metal, drawn at random from the perfect cell, and the difference is added to the initial-state shift. A defect's cell is aligned with the perfect one on the levels of the half of the atoms that lie furthest from the defect. The atoms described are any hydroxyl's O, the nearest metal to any H on metal and, where electrons are trapped, the nearby metal or pair of metals whose spheres gain most s electrons in r²SCAN. Beside an H, those must also match the metals that hold the electrons in our DFT code. If that leaves no O or no metal, the most changed one is added, which is that within 4 Å whose 1s level the defect moves most, up or down. In, Ga and Zn count as bonded to O within 2.65, 2.35 and 2.5 Å, and to H within 2.45, 2.2 and 2.25, and H to O within 1.3.", "film's_making": "The film is modelled by 8 cubic, periodic and stoichiometric cells of 168 atoms, with no surface and no hydrogen of their own. A learned potential cooled each from a melt, at 10 K/ps from 1,900 to 700 K, at no pressure. r²SCAN relaxed the cells to zero pressure, though a cube keeps a shear stress of about 1 GPa, and aged them: it put a vacancy (neutral, and +2) or a proton at each O, or a hydride beside each metal atom, relaxed, undid that and relaxed again, and kept any form that was over 0.04 eV lower with no O–O or metal–metal bond. A wider search can still find lower ones. A sputtered or ALD film isn't made so, and its structure may differ.", "known_errors": "An initial-state shift can have the wrong sign beside a defect: in our first 450 or so defects, r²SCAN's hole added 0.4 to 1.0 eV at a hydroxyl, and took 0.3 to 1.0 eV from a metal with trapped electrons, 0.2 ± 0.1 from a hydride's metal and 0.1 ± 0.2 from an O beside a vacancy. Beside a charged defect that was alone, with no free carriers, the shifts would be roughly 0.2 eV higher for each positive charge and lower for each negative one, which can be 100% of them, and that isn't added. The few drawn atoms leave the zero of the shifts with a hole unsure by about 0.04 eV, or 8% of a shift of 0.5 eV. In five defects' cells, a cutoff of 600 eV or four k-points moved r²SCAN's shifts by at most 0.01 eV, or 2% of their mean size. Between gases, such shifts were within about 5% of those of PySCF with all electrons, though each metal had only two or three gases. No larger cell was tried, and no second code has repeated a film.", "lab_check": "Against hydroxyls' measured O 1s shifts in eight crystalline hydroxides and oxyhydroxides, r²SCAN's were 14% (0.16 eV) off on average, mostly too small, which passes our bar of 25%. LAK's and HSE06's were 12% off. In amorphous InGaZnO₄, ZnGa₂O₄ and ZnAl₂O₄, seven separations of O 1s from a metal's line, less the same in that metal's own oxide, were 92% (0.23 eV) off in r²SCAN, which misses that bar, though the sources themselves scatter by 0.1 to 0.3 eV. The shifts of metal–metal bonds in GaSe and InSe had the right sign and were 33% too small, but are too few for a test. No shift at a vacancy or a hydride was checked.", "series": "XPS shifts: added H atoms in amorphous InGaZnO₄", "cell": {"name": "cell 6, site 161", "atoms_with_no_defect": "In24 Ga24 Zn24 O96", "side_Å": 12.75, "film's_density_g/cm³": 5.84}, "charge": "−1", "hydrogen_is": "H on metal", "atoms_within_4_Å_of_the_defect_or_described_below,_by_their_numbers_in_this_cell,_xyz_in_Å": "H 168: 0.00 0.00 0.00; Ga 42: -0.84 -0.20 1.35; O 161: 0.83 -1.50 1.67; O 101: -1.95 1.30 0.62; O 145: 0.28 1.85 -1.85; Ga 30: -1.31 2.12 -0.87; In 4: 2.20 0.83 -1.34; O 97: 1.88 -1.31 -1.51; O 150: 2.35 1.28 0.67; O 104: -0.48 -2.62 -1.04; Zn 50: 0.28 -1.44 -2.51; O 103: -2.13 -1.60 1.16; Ga 28: 1.38 -2.69 0.01; Ga 31: -2.19 -2.16 -0.57; O 142: -1.07 0.24 3.16; In 22: 2.83 -0.43 1.83; O 90: -3.19 -0.82 -1.34; O 141: -0.67 -0.20 -3.65; O 95: 3.11 -2.20 0.68; O 110: -2.84 1.90 -1.89; Zn 64: -3.80 1.16 -0.06", "about_this_form": ["This form came from a search for H on metal, which usually isn't the lowest at this charge: in r²SCAN a hydroxyl beside a metal–metal bond is often lower."], "atoms": [{"line": "O 1s of atom 101", "is": "the most changed O within 4 Å", "neighbours_(and_how_many_O_each_metal_has)": "Ga at 1.83 Å (4 O), Zn at 1.97 Å (5 O), Ga at 2.00 Å (4 O)", "from_the_defect_Å": 2.43, "in_the_perfect_film": "Ga at 1.82 Å (4 O), Ga at 1.85 Å (4 O), Zn at 2.20 Å (5 O)", "moved_from_there_Å": 0.51, "initial-state_shift_in_r²SCAN_eV": -0.62, "of_which_the_change_from_the_perfect_film_eV": -0.65, "shift_with_the_hole_eV": {"r²SCAN": -0.6, "LAK": -0.61, "HSE06": -0.65}}, {"line": "Ga 2p of atom 42", "is": "the nearest metal to an H on metal", "neighbours": "O at 1.88, 1.92, 2.00 and 2.14 Å; H at 1.60 Å; nearest metal Ga at 3.06 Å", "from_the_defect_Å": 1.6, "in_the_perfect_film": "O at 1.83, 1.85, 1.88 and 1.89 Å; nearest metal Ga at 3.08 Å", "moved_from_there_Å": 0.31, "initial-state_shift_in_r²SCAN_eV": -0.32, "of_which_the_change_from_the_perfect_film_eV": -0.42, "shift_with_the_hole_eV": {"r²SCAN": -0.47, "LAK": -0.49, "HSE06": -0.52}}], "other_atoms_within_4_Å": {"columns": "the atom (and its neighbours), its distance from the defect in Å, its initial-state shift in r²SCAN, and the change in that from the perfect film, in eV", "rows": ["O 161 (InGa3) 2.39 -0.13 -0.58", "O 145 (In3Ga) 2.63 0.32 -0.05", "Ga 30 (4 O) 2.64 0.08 -0.08", "In 4 (6 O) 2.71 -0.24 0.06", "O 97 (InGa2Zn) 2.75 0.37 -0.11", "O 150 (In3) 2.76 -0.69 -0.14", "O 104 (Ga2Zn2) 2.86 0.19 -0.07", "Zn 50 (4 O) 2.91 0.05 0.00", "O 103 (Ga2Zn) 2.91 -0.22 -0.20", "Ga 28 (6 O) 3.02 0.16 0.01", "Ga 31 (4 O) 3.13 0.07 -0.10", "O 142 (In2Ga) 3.35 -0.36 -0.21", "In 22 (6 O) 3.40 -0.16 -0.10", "O 90 (InGaZn2) 3.55 -0.23 -0.17", "O 141 (InGaZn2) 3.72 0.20 -0.03", "O 95 (In2Ga) 3.87 -0.78 -0.16", "O 110 (InGaZn2) 3.91 -0.05 -0.19", "Zn 64 (5 O) 3.97 -0.14 -0.22"]}, "initial-state_shifts_in_r²SCAN_of_the_cell's_96_O": {"mean_change_from_the_perfect_film_of_the_12_within_4_Å_eV": -0.21, "greatest_eV": {"here": 0.83, "at_the_same_sites_in_the_perfect_film": 0.78}, "number_over_+0.8_eV": {"here": 1, "at_the_same_sites_in_the_perfect_film": 0}}, "rough_addition_to_the_shifts_beside_the_defect_if_it_were_alone,_with_no_background_or_free_carriers,_as_a_point_charge_in_the_film's_calculated_static_permittivity_eV": -0.2, "mean_seconds_for_one_hole_on_16_vCPUs,_with_the_last_two_starting_from_r²SCAN's_orbitals": {"the start in PBEsol": 234, "r²SCAN": 482, "LAK": 478, "HSE06": 2821}, "run_times": ["r²SCAN ground state, with core levels and field gradients, in VASP, 2 runs (168 to 169 atoms): 497 to 589 s each on 16 vCPUs (Intel Xeon).", "single points with a core hole in r²SCAN, then LAK, then HSE06, in VASP, 2 runs (169 atoms): 3,182 to 4,852 s each on 16 vCPUs (AMD EPYC).", "LAK ground state, with core levels and field gradients, in VASP (169 atoms): 827 s on 16 vCPUs (AMD EPYC).", "HSE06 ground state, with core levels and field gradients, in VASP (169 atoms): 3,669 s on 16 vCPUs (Intel Xeon)."]}